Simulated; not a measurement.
{"formula": "HfCoSb", "space_group": "F-43m", "property": "electronic permittivity and Born charges", "method": {"name": "HSE06 perturbation theory, with the ions held, on the structure from r²SCAN", "program": "our DFT code", "known_error": "In our tests of HSE06 on 19 crystals without moments, the electronic permittivity was typically 2% from the measured one, and at worst 35% too low."}, "notes": ["The indices and the reflectance, at normal incidence, hold well below the gap and above the vibrations, and the polarisability is by Clausius and Mossotti's relation.", "The structure's stability wasn't tested in HSE06.", "The values leave out spin–orbit coupling.", "The remaining notes are on the crystal's structure and ground state.", "The gap in r²SCAN is typically 20 to 30% too narrow, by our tests."], "caution": "Some of these results are doubtful; see the notes after them.", "values": {"electronic_permittivity": 15.0, "refractive_index": 3.88, "principal_refractive_indices": [3.878, 3.878, 3.878], "birefringence": 0.0, "reflectance_below_the_gap": 0.348, "electronic_polarisability_Å3_per_formula_unit": 10.8, "electronic_permittivity_tensor": [[15.0, 0, 0], [0, 15.0, 0], [0, 0, 15.0]], "born_charges_e": [{"site": "Hf", "mean": 3.02}, {"site": "Co", "mean": -4.71}, {"site": "Sb", "mean": 1.69}]}, "structure": {"cell": {"a": 6.028}, "sites": [["Hf", "4a", 0, 0, 0], ["Co", "4c", 0.25, 0.25, 0.25], ["Sb", "4b", 0.5, 0.5, 0.5]], "relaxed_in": "r²SCAN", "starting_structure": "a calculated one from the Open Quantum Materials Database"}, "ground_state": {"method": "r²SCAN", "program": "our DFT code", "energy_above_hull_meV_per_atom": 0, "magnetic_order": "none"}, "repeats": [{"of": "the electrons' response", "report": ["Electronic permittivity: no result. By our estimate, VASP's finite fields in HSE06 would take longer for this cell and gap than we allow."]}], "notes_on_the_results": {"notes": ["Where the gap without exact exchange is narrow or closed, as it is here, HSE06's electronic permittivity can be far off."]}, "run_times": {"this_property": ["Our DFT code, HSE06 single point (3 atoms, 4×4×4 k-mesh): 6 s on 16 vCPUs (AMD EPYC).", "Our DFT code, HSE06 DFPT permittivity and Born charges with their ground state (3 atoms, 4×4×4 k-mesh, further k-points of its own for the field's response): 20 s on 16 vCPUs (AMD EPYC).", "Together these used 6.9 vCPU-minutes."]}}